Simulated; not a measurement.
{"formula": "Sr2InGa4Al3", "space_group": "P-4m2", "property": "relaxed structure and formation energy", "method": {"name": "r²SCAN", "program": "dft", "known_error": "On alloys and other crystals with few anions or none in our tests, it missed measured formation enthalpies by 0.05 eV per atom and volumes by 1.5% on average. Its competing phases and elements may have used any of our builds. Put on one zero, their energies agreed within 0.13 meV per atom in nine of ten, but about one magnetic run in fifty ended in another state."}, "notes": ["A learned potential took the relaxation's first steps, and DFT finished it. No distortion of lower symmetry was looked for, except any that an order of spins or orbitals brings, so the crystal may be unstable against one.", "The hull is built from a list of measured and predicted phases of these elements, in the same method. Most of those were relaxed by a learned potential and then loosely by DFT, which in a few left the potential's cell as it was.", "The states at the Fermi level are averaged over about 0.1 eV.", "A label such as Ga1 counts that element's sites, in the structure's order.", "Our list of phases has no other structure of this formula, so none was compared."], "values": {"formation_energy_eV_per_atom": -0.401, "energy_above_hull_meV_per_atom": 35, "cohesive_energy_eV_per_atom": 3.21, "band_gap_eV": 0.0, "states_at_fermi_level_per_eV_per_atom": 0.21, "unenhanced_sommerfeld_coefficient_mJ_per_K2_per_mol_of_atoms": 0.49, "density_g_per_cm3": 4.87, "volume_Å3_per_atom": 22.16, "magnetic_order": "none", "dimensions_of_bonding": 3, "is_polar": false, "nearest_neighbours_Å": {"Ga–Al": 2.54, "In–Ga": 2.74, "Sr–Al": 3.42}, "neighbours": {"Sr": "6 Al (4 at 3.42 and 2 at 3.63 Å), 8 Ga (4 at 3.43 and 4 at 3.46 Å) and 2 In at 3.63 Å", "In": "4 Ga at 2.74 Å, 4 Al at 3.18 Å and 4 Sr at 3.63 Å [distorted cuboctahedron]", "Ga1 and Ga2": "4 Al at 2.63 Å, 4 Ga at 3.18 Å and 4 Sr at 3.46 Å [distorted cuboctahedron]", "Ga3": "3 Al (1 at 2.54 and 2 at 2.74 Å), 2 In at 2.74 Å and 4 Sr at 3.43 Å", "Al1": "4 Ga at 2.74 Å, 4 In at 3.18 Å and 4 Sr at 3.63 Å [distorted cuboctahedron]", "Al2": "5 Ga (1 at 2.54 and 4 at 2.63 Å) and 4 Sr at 3.42 Å"}, "lowest_mixture_of_other_formulas": [{"formula": "SrGa2Al2", "space_group": "I4/mmm", "share_of_atoms": 0.75, "formation_energy_eV_per_atom": -0.433, "structure_is_from": "the Materials Project"}, {"formula": "SrGa4", "space_group": "I4/mmm", "share_of_atoms": 0.125, "formation_energy_eV_per_atom": -0.479, "structure_is_from": "the Materials Project"}, {"formula": "SrIn4", "space_group": "I4/mmm", "share_of_atoms": 0.125, "formation_energy_eV_per_atom": -0.407, "structure_is_from": "the Materials Project"}], "energy_above_that_mixture_meV_per_atom": 35}, "structure": {"cell": {"a": 4.499, "c": 10.946}, "sites": [["Sr", "2g", 0, 0.5, 0.2598], ["In", "1a", 0, 0, 0], ["Ga", "1c", 0.5, 0.5, 0.5], ["Ga", "1d", 0, 0, 0.5], ["Ga", "2g", 0, 0.5, 0.857], ["Al", "1b", 0.5, 0.5, 0], ["Al", "2g", 0, 0.5, 0.6252]], "relaxed_in": "r²SCAN", "before_relaxation": {"source": "a calculated one from the Alexandria database", "space_group": "P-4m2", "cell": {"a": 4.529, "c": 11.074}, "sites": [["Sr", "2g", 0, 0.5, 0.2595], ["In", "1a", 0, 0, 0], ["Ga", "1c", 0.5, 0.5, 0.5], ["Ga", "1d", 0, 0, 0.5], ["Ga", "2g", 0, 0.5, 0.8566], ["Al", "1b", 0.5, 0.5, 0], ["Al", "2g", 0, 0.5, 0.6253]]}}, "notes_on_the_results": {"notes": ["The formation energy is relative to fcc Sr (ferromagnetic in r²SCAN, unlike the real metal; the moments lower that metal by about 8 meV per Sr atom), tetragonal In, α-Ga and fcc Al.", "No moments survive from a start with parallel spins.", "Its electrons could fill whole bands, but these overlap the next by at least 0.70 eV."]}, "run_times": {"relaxation_and_ground_state": ["The learned potential PET-MAD, first guess at the structure, which DFT may not use (10 atoms): 10 s on 4 vCPUs (AMD EPYC).", "r²SCAN single point, 4 runs (10 atoms): from 10 s (144 k-points, light settings) to 19 s (384 k-points) on 4 vCPUs (AMD EPYC), summing to 62 s.", "r²SCAN relaxation (10 atoms, 192 k-points, 5 steps): 9 s on 16 vCPUs (AMD EPYC).", "r²SCAN single point with band energies (10 atoms, 196 k-points, bands at 121 k-points): 9 s on 16 vCPUs (AMD EPYC).", "Together these used 9.6 vCPU-minutes."]}}